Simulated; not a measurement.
{"formula": "NbHS2", "space_group": "R3m", "property": "relaxed structure and formation energy", "method": {"name": "r²SCAN+rVV10", "program": "dft", "known_error": "On layered crystals in our tests, it missed measured formation enthalpies by 0.08 eV per atom and volumes by 1.9% on average. Its competing phases and elements may have used any of our builds. Put on one zero, their energies agreed within 0.13 meV per atom in nine of ten, but about one magnetic run in fifty ended in another state."}, "notes": ["A learned potential took the relaxation's first steps, and DFT finished it. No distortion of lower symmetry was looked for, except any that an order of spins or orbitals brings, so the crystal may be unstable against one.", "The hull is built from a list of measured and predicted phases of these elements, in the same method. Most of those were relaxed by a learned potential and then loosely by DFT, which in a few left the potential's cell as it was.", "In our tests the cohesive energies of 22 transition metals missed by 0.4 eV per atom on average, and a compound carries its elements' errors in proportion.", "The formation energy leaves out zero-point energy, which matters with so much hydrogen.", "A label such as S1 counts that element's sites, in the structure's order.", "The formation energy is relative to bcc Nb, H₂ molecules and orthorhombic S₈.", "Our list of phases has no other structure of this formula, so none was compared.", "The gap in r²SCAN+rVV10 is typically 20 to 30% too narrow, by our tests."], "values": {"formation_energy_eV_per_atom": -0.999, "energy_above_hull_meV_per_atom": 0, "cohesive_energy_eV_per_atom": 4.81, "band_gap_eV": 1.89, "gap_is_direct": false, "least_direct_gap_eV": 2.34, "density_g_per_cm3": 4.33, "volume_Å3_per_atom": 15.14, "magnetic_order": "none", "dimensions_of_bonding": 2, "is_polar": true, "nearest_neighbours_Å": {"Nb–H": 1.92, "H–S": 2.52, "Nb–S": 2.52}, "neighbours": {"Nb": "3 H at 1.92 Å and 6 S at 2.52 Å", "H": "3 Nb at 1.92 Å", "S1": "3 H at 2.52 Å and 3 Nb at 2.52 Å", "S2": "3 Nb at 2.52 Å"}, "shortest_distances_of_other_pairs_Å": {"Nb–Nb": 3.33}, "lowest_mixture_of_other_formulas": [{"formula": "Nb4H3S8", "space_group": "P-6m2", "share_of_atoms": 0.938, "formation_energy_eV_per_atom": -1.043, "structure_is_from": "the Materials Project"}, {"formula": "H2", "space_group": "I4/mmm", "share_of_atoms": 0.062, "formation_energy_eV_per_atom": -0.004, "structure_is_from": "the Materials Project"}], "energy_above_that_mixture_meV_per_atom": -21}, "structure": {"cell": {"a": 3.329, "c": 18.925}, "sites": [["Nb", "3a", 0, 0, 0], ["H", "3a", 0, 0, 0.3331], ["S", "3a", 0, 0, 0.5803], ["S", "3a", 0, 0, 0.7529]], "relaxed_in": "r²SCAN+rVV10", "before_relaxation": {"source": "a calculated one from the Alexandria database", "space_group": "R3m", "cell": {"a": 3.349, "c": 20.801}, "sites": [["Nb", "3a", 0, 0, 0], ["H", "3a", 0, 0, 0.3333], ["S", "3a", 0, 0, 0.5875], ["S", "3a", 0, 0, 0.7458]]}}, "notes_on_the_results": {"notes": ["Through its 3 H and 6 S, Nb shares faces with 6 Nb.", "The strongest bonds, judged by their lengths, form layers, and the shortest contact between those is S–S at 3.60 Å.", "No moments survive from a start with parallel spins.", "The band gap is indirect, from a point near k = (0.06, 0.02, 1.5) to a point near k = (0.18, 0.18, 0). The least direct gap lies at a point near k = (0.03, 0, 1.48). Here k is in the reciprocal axes of the conventional cell."]}, "run_times": {"relaxation_and_ground_state": ["The learned potential PET-MAD, first guess at the structure, which DFT may not use (4 atoms): 12 s on 4 vCPUs (Intel Xeon).", "r²SCAN+rVV10 single point (4 atoms, 196 k-points, spin-polarised): 4 s on 4 vCPUs (AMD EPYC).", "r²SCAN+rVV10 relaxation, 3 runs (4 atoms): from 3 s (196 k-points, 2 steps) to 9 s (196 k-points, 8 steps) on 4 vCPUs (AMD EPYC), summing to 19 s.", "r²SCAN+rVV10 single point with band energies, 4 runs (4 atoms, 196 k-points): from 3 s (bands at 52 k-points) to 5 s (bands at 152 k-points) on 4 vCPUs (AMD EPYC), summing to 16 s.", "Together these used 3.4 vCPU-minutes."]}}